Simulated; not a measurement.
{"formula": "Cs3Pb2Br4Cl3", "space_group": "Imm2", "property": "relaxed structure and formation energy", "method": {"name": "r²SCAN+rVV10", "program": "dft"}, "notes": ["A learned potential took the relaxation's first steps, and DFT finished it. No distortion of lower symmetry was looked for, except any that an order of spins or orbitals brings, so the crystal may be unstable against one.", "The values with spin–orbit coupling rest on a further run, with no atom moved. All the others leave it out. In our tests on four compounds of Pb, formation energies lay 0.12 eV per atom below measured enthalpies on average without the coupling, and 0.03 below with it.", "The hull is built from a list of measured and predicted phases of these elements, in the same method. Most of those were relaxed by a learned potential and then loosely by DFT, which in a few left the potential's cell as it was.", "Without spin–orbit coupling, which lowers free atoms of Tl, Pb, Bi and Po, the cohesive energy is too high.", "A label such as Cs1 counts that element's sites, in the structure's order.", "The formation energy is relative to bcc Cs, fcc Pb, solid Br₂ and Cl₂ molecules.", "Our list of phases has no other structure of this formula, so none was compared.", "Without spin–orbit coupling, the gap in r²SCAN+rVV10 of a halide of Tl or Pb is typically about 10% too narrow.", "With spin–orbit coupling a gap in r²SCAN+rVV10 is usually too narrow, so it needn't be nearer the real one than the gap without."], "structure": {"cell": {"a": 5.625, "b": 29.008, "c": 5.858}, "sites": [["Cs", "2a", 0, 0, 0], ["Cs", "4d", 0, 0.178, 0.0504], ["Pb", "4d", 0, 0.4016, 0.0464], ["Br", "4d", 0, 0.2997, 0.0457], ["Br", "4d", 0, 0.4089, 0.5471], ["Cl", "2b", 0, 0.5, 0.0589], ["Cl", "4d", 0, 0.0958, 0.554]], "relaxed_in": "r²SCAN+rVV10", "before_relaxation": {"source": "a calculated one from the Alexandria database", "space_group": "Imm2", "cell": {"a": 5.739, "b": 29.672, "c": 6.014}, "sites": [["Cs", "2a", 0, 0, 0], ["Cs", "4d", 0, 0.1798, 0.1041], ["Pb", "4d", 0, 0.4015, 0.094], ["Br", "4d", 0, 0.3012, 0.0866], ["Br", "4d", 0, 0.4064, 0.5961], ["Cl", "2b", 0, 0.5, 0.1183], ["Cl", "4d", 0, 0.0991, 0.6136]]}}, "values": {"formation_energy_eV_per_atom": -1.705, "energy_above_hull_meV_per_atom": 26, "cohesive_energy_eV_per_atom": 3.24, "band_gap_eV": 2.42, "gap_is_direct": true, "least_direct_gap_eV": 2.42, "density_g_per_cm3": 4.31, "volume_Å3_per_atom": 39.83, "magnetic_order": "none", "formation_energy_with_spin_orbit_eV_per_atom": -1.657, "band_gap_with_spin_orbit_eV": 1.51, "least_direct_gap_with_spin_orbit_eV": 1.51, "dimensions_of_bonding": 3, "is_polar": true, "nearest_neighbours_Å": {"Pb–Cl": 2.81, "Pb–Br": 2.93, "Cs–Br": 3.53, "Cs–Cl": 3.76}, "neighbours": {"Cs1": "8 Cl at 3.81 to 4.32 Å and 4 Br at 3.87 Å [CsCl₈Br₄ cuboctahedron]", "Cs2": "7 Br at 3.53 to 4.13 Å and 2 Cl at 3.76 and 3.79 Å", "Pb": "3 Cl (2 at 2.81 and 1 at 2.85 Å) and 3 Br (1 at 2.93, 1 at 2.94 and 1 at 2.96 Å) [PbCl₃Br₃ octahedron, angles 84 to 94°]", "Br1": "1 Pb at 2.96 Å and 5 Cs (1 at 3.53, 2 at 4.09 and 2 at 4.13 Å)", "Br2": "2 Pb at 2.93 and 2.94 Å (172° apart) and 4 Cs (2 at 3.78 and 2 at 3.87 Å)", "Cl1": "2 Pb at 2.85 Å (177° apart) and 4 Cs (2 at 3.82 and 2 at 4.32 Å)", "Cl2": "2 Pb at 2.81 Å (176° apart) and 4 Cs (3 at 3.76 to 3.81 and 1 at 4.27 Å)"}, "lowest_mixture_of_other_formulas": [{"formula": "Cs4PbBr6", "space_group": "R-3c", "share_of_atoms": 0.489, "formation_energy_eV_per_atom": -1.802, "structure_is_from": "the Materials Project"}, {"formula": "CsPb2Cl5", "space_group": "I4/mcm", "share_of_atoms": 0.4, "formation_energy_eV_per_atom": -1.71, "structure_is_from": "the Materials Project"}, {"formula": "CsPbBr3", "space_group": "Pnma", "share_of_atoms": 0.111, "formation_energy_eV_per_atom": -1.491, "structure_is_from": "the Materials Project"}], "energy_above_that_mixture_meV_per_atom": 26}, "notes_on_the_results": {"notes": ["Through its 3 Br and 3 Cl, Pb shares corners with 5 Pb (Pb–Cl/Br–Pb 172 to 177°). That count leaves out Cs.", "No moments survive from a start with parallel spins.", "The band gap is direct, at the zone-boundary point k = (0.5, 0, 0.5). Here k is in the reciprocal axes of the conventional cell."], "on_the_method": {"known_error": "On compounds with a large volume per atom in our tests, it missed measured formation enthalpies by 0.06 eV per atom and volumes by 1.7% on average. Its competing phases and elements may have used any of our builds. Put on one zero, their energies agreed within 0.13 meV per atom in nine of ten, but about one magnetic run in fifty ended in another state."}}, "run_times": {"relaxation_and_ground_state": ["The learned potential PET-MAD, first guess at the structure, which DFT may not use (12 atoms): 17 s on 4 vCPUs (Intel Xeon).", "r²SCAN+rVV10 single point, 2 runs (12 atoms): 16 s (24 k-points) and 32 s (25 k-points, spin-polarised) on 4 vCPUs (Intel Xeon).", "r²SCAN+rVV10 relaxation, 2 runs (12 atoms): 13 s (80 k-points, 2 steps) and 18 s (25 k-points, 8 steps) on 16 vCPUs (Intel Xeon).", "r²SCAN+rVV10 single point with band energies (12 atoms, 25 k-points, bands at 42 k-points): 27 s on 16 vCPUs (Intel Xeon).", "r²SCAN+rVV10 single point with band energies (12 atoms, 25 k-points, bands at 10 k-points): 24 s on 4 vCPUs (Intel Xeon).", "r²SCAN+rVV10+SOC single point with band energies, 2 runs (12 atoms, 24 k-points): 12 s (with a search for the band edges over many further k-points) and 22 s (bands at 10 k-points) on 16 vCPUs.", "Together these used 30 vCPU-minutes."]}}